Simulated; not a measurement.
{"material": "amorphous Ga₀.₆Al₀.₄O₁.₀₉N₀.₂₇ on Si", "family": "amorphous insulators on silicon, germanium and other cubic channels", "design": {"channel": "Si", "host": "Ga", "guest": "Al", "share": 0.4, "nitrogen": 0.2}, "what": "one cell of amorphous Ga₀.₆Al₀.₄O₁.₀₉N₀.₂₇", "formula": "Al22Ga33N15O60", "method": "Quenched from the melt with the learned potential PET-MAD, which also gave the vibrations, and relaxed with its cell in r²SCAN (our DFT code). The gap with vibrations is from one snapshot, so its difference from the gap at rest is noisy. A gap is at Γ. It passes over one filled level for every 20 anions, and up to as many empty ones that are spread over fewer than ten atoms. The optical permittivity is from r²SCAN in VASP.", "check_against_measurements": {"summary": "This method failed its check, against internal photoemission from one group on 12 channels and photoemission from seven groups on silicon. Between channels, a change in the insulator's conduction edge over the channel's valence edge was 0.68 eV off (root mean square), where 0.5 was allowed and predicting no change gives 0.70. A change of insulator was 0.69 eV off for electrons, against 0.64, and 0.87 for holes, against 0.92. Without silica, both were about twice as far off as predicting no change. Against internal photoemission, the conduction edges of insulators other than silica lay 0.5 eV too low on silicon, on average, and 0.5 eV too high on germanium. Barriers for holes were 0.7 eV too high on average, and Al₂O₃'s and HfO₂'s on silicon 0.9 to 2.3 eV too high. Nine of the alloy channels weren't compared, SiGe among them. The channel's gap, which the barrier for electrons subtracts, is unchecked, as are the density, the permittivity and the bonds.", "properties": {}}, "caveats": ["By our own rule, a cell is partly crystallised if its cations' strongest Bragg peak is over half a perfect crystal's. Glassy ones have 0.15 to 0.4 of it, and some lie between.", "The hybrid's gaps of these glasses can miss those of real films by about 2 eV either way. Silica's is 9.9 eV against a measured 8.9 (Afanas'ev and Stesmans, 2000)."], "quench_ps": 13.8, "partly_crystallised": false, "density_g_cm3": 3.896, "optical_permittivity_zz": 3.275, "gap_ev": {"r2scan": 2.14, "hse06": 3.125, "dielectric_dependent_pbe0": 4.357, "dielectric_dependent_pbe0_with_vibrations": 4.195}, "cations": {"Al": {"anions_around": 4.182, "median_bond_angstrom": 1.794}, "Ga": {"anions_around": 4.091, "median_bond_angstrom": 1.894}}, "largest_force_left_ev_angstrom": 0.018, "structure_from_learned_potential": {"lattice_angstrom": [[12.058, 0.0, 0.0], [0.0, 12.058, 0.0], [0.0, 0.0, 12.058]], "sites_fractional": [["Ga", 0.4148, 0.3065, 0.6507], ["O", 0.0946, 0.1431, 0.0344], ["O", 0.3348, 0.5217, 0.8357], ["Al", 0.4982, 0.6614, 0.3942], ["Ga", 0.6477, 0.1224, 0.0342], ["Al", 0.6119, 0.848, 0.0175], ["O", 0.0095, 0.275, 0.6539], ["O", 0.2836, 0.7711, 0.1564], ["Ga", 0.0314, 0.4673, 0.2079], ["O", 0.055, 0.9468, 0.9156], ["O", 0.4227, 0.0229, 0.5014], ["Al", 0.3241, 0.1423, 0.7915], ["N", 0.5503, 0.2391, 0.0514], ["N", 0.5647, 0.4938, 0.9078], ["Ga", 0.0803, 0.2178, 0.9002], ["O", 0.4165, 0.6435, 0.2795], ["O", 0.5519, 0.8005, 0.1445], ["N", 0.1792, 0.1363, 0.2633], ["Al", 0.4048, 0.7829, 0.8889], ["O", 0.6417, 0.1041, 0.4965], ["N", 0.4766, 0.711, 0.7681], ["N", 0.0347, 0.5439, 0.3472], ["Ga", 0.7479, 0.6136, 0.369], ["N", 0.0138, 0.3153, 0.1673], ["Ga", 0.8098, 0.5039, 0.1362], ["Ga", 0.2776, 0.0298, 0.2121], ["O", 0.1976, 0.4737, 0.2109], ["Ga", 0.5276, 0.8057, 0.642], ["O", 0.1987, 0.1302, 0.5389], ["O", 0.7766, 0.3801, 0.0462], ["Al", 0.4006, 0.4136, 0.4054], ["O", 0.7328, 0.514, 0.2593], ["Al", 0.0848, 0.8894, 0.5956], ["Ga", 0.6961, 0.1763, 0.785], ["Ga", 0.8926, 0.8734, 0.3572], ["Ga", 0.9814, 0.6644, 0.0114], ["N", 0.4434, 0.7726, 0.4986], ["Ga", 0.0219, 0.6889, 0.4015], ["Al", 0.7106, 0.2218, 0.5705], ["O", 0.1313, 0.3597, 0.8391], ["Ga", 0.2981, 0.0195, 0.5872], ["Al", 0.403, 0.5847, 0.7164], ["Al", 0.1384, 0.2276, 0.149], ["O", 0.2713, 0.8406, 0.9135], ["Ga", 0.5116, 0.0086, 0.8389], ["O", 0.5894, 0.1903, 0.6744], ["O", 0.4726, 0.3341, 0.5111], ["O", 0.0791, 0.3042, 0.4339], ["Al", 0.3167, 0.3959, 0.1669], ["O", 0.8554, 0.719, 0.3982], ["O", 0.6723, 0.7668, 0.6097], ["N", 0.9129, 0.4586, 0.7947], ["O", 0.3116, 0.9865, 0.7393], ["Ga", 0.4218, 0.7072, 0.1482], ["N", 0.6998, 0.3165, 0.8486], ["Al", 0.7217, 0.6317, 0.6199], ["Ga", 0.6405, 0.8391, 0.2632], ["Ga", 0.6132, 0.3604, 0.9829], ["Ga", 0.0995, 0.1499, 0.6584], ["Al", 0.8692, 0.0172, 0.6257], ["Al", 0.0556, 0.001, 0.0523], ["Al", 0.206, 0.8218, 0.0455], ["O", 0.6998, 0.5744, 0.7516], ["O", 0.2801, 0.3881, 0.6567], ["Ga", 0.8941, 0.2601, 0.0902], ["Al", 0.4242, 0.5323, 0.9565], ["O", 0.503, 0.4801, 0.6705], ["O", 0.2733, 0.2725, 0.0894], ["O", 0.9345, 0.972, 0.1138], ["N", 0.1644, 0.1286, 0.7997], ["O", 0.0896, 0.7475, 0.0593], ["Ga", 0.6102, 0.6437, 0.8629], ["O", 0.5023, 0.8855, 0.9269], ["O", 0.6292, 0.7112, 0.348], ["O", 0.3036, 0.9189, 0.3214], ["Ga", 0.2109, 0.4975, 0.5755], ["Ga", 0.1604, 0.1853, 0.3998], ["Al", 0.6997, 0.9935, 0.4172], ["Ga", 0.9539, 0.2923, 0.5061], ["O", 0.1794, 0.9508, 0.1119], ["O", 0.4223, 0.6784, 0.9933], ["O", 0.8623, 0.6606, 0.6358], ["O", 0.6767, 0.3664, 0.6117], ["Ga", 0.9732, 0.8474, 0.8242], ["O", 0.2666, 0.4686, 0.438], ["O", 0.4036, 0.097, 0.9052], ["Al", 0.1872, 0.5464, 0.3397], ["O", 0.872, 0.8991, 0.7156], ["Ga", 0.1863, 0.951, 0.8246], ["O", 0.3875, 0.3516, 0.2819], ["O", 0.7976, 0.1364, 0.6728], ["Ga", 0.4308, 0.905, 0.4074], ["O", 0.6796, 0.9694, 0.0688], ["O", 0.0166, 0.0285, 0.6054], ["O", 0.536, 0.9616, 0.6894], ["Ga", 0.4055, 0.1816, 0.053], ["O", 0.003, 0.7918, 0.531], ["Ga", 0.8417, 0.3696, 0.8901], ["O", 0.4025, 0.0605, 0.1402], ["N", 0.7682, 0.9359, 0.2794], ["Al", 0.8036, 0.0033, 0.1461], ["O", 0.8198, 0.2501, 0.4766], ["N", 0.9462, 0.5461, 0.096], ["Ga", 0.2873, 0.7401, 0.5162], ["O", 0.7867, 0.1486, 0.1103], ["O", 0.369, 0.2884, 0.8118], ["N", 0.9297, 0.7123, 0.8767], ["O", 0.0791, 0.5031, 0.6383], ["O", 0.1031, 0.8556, 0.7346], ["N", 0.1994, 0.6925, 0.397], ["O", 0.223, 0.8864, 0.5463], ["O", 0.297, 0.6224, 0.6212], ["O", 0.3896, 0.1529, 0.6537], ["Al", 0.2694, 0.3928, 0.8047], ["Al", 0.0339, 0.4036, 0.7304], ["O", 0.5719, 0.9356, 0.3615], ["Ga", 0.8498, 0.8056, 0.5821], ["Al", 0.5797, 0.4489, 0.5358], ["O", 0.6928, 0.5522, 0.5039], ["Al", 0.5231, 0.0832, 0.5949], ["O", 0.9302, 0.2485, 0.9317], ["O", 0.6776, 0.7403, 0.9516], ["O", 0.6481, 0.0712, 0.8814], ["Ga", 0.8939, 0.606, 0.7771], ["O", 0.0359, 0.8286, 0.3139], ["O", 0.3911, 0.4705, 0.0742], ["Ga", 0.6321, 0.4291, 0.7597], ["N", 0.8224, 0.9408, 0.4974], ["Ga", 0.1974, 0.8055, 0.288], ["O", 0.4947, 0.5237, 0.4406]]}, "structure_after_r2scan": {"lattice_angstrom": [[12.087, 0.103, 0.121], [0.103, 11.788, -0.252], [0.121, -0.252, 12.167]], "sites_fractional": [["Ga", 0.4157, 0.3115, 0.6524], ["O", 0.1082, 0.1477, 0.0332], ["O", 0.3286, 0.5273, 0.8403], ["Al", 0.5046, 0.6612, 0.3976], ["Ga", 0.6511, 0.1241, 0.037], ["Al", 0.6091, 0.8467, 0.0213], ["O", 0.0071, 0.2781, 0.6559], ["O", 0.2733, 0.7551, 0.155], ["Ga", 0.0269, 0.4774, 0.2096], ["O", 0.0509, 0.9539, 0.9149], ["O", 0.424, 0.02, 0.5011], ["Al", 0.3244, 0.143, 0.7892], ["N", 0.5492, 0.243, 0.05], ["N", 0.5554, 0.4932, 0.9067], ["Ga", 0.0807, 0.2197, 0.9021], ["O", 0.4177, 0.6742, 0.2912], ["O", 0.5517, 0.7916, 0.1431], ["N", 0.1884, 0.147, 0.2578], ["Al", 0.4061, 0.7948, 0.8867], ["O", 0.6395, 0.1016, 0.498], ["N", 0.4757, 0.713, 0.766], ["N", 0.0302, 0.5361, 0.3562], ["Ga", 0.7538, 0.6044, 0.3742], ["N", 0.0138, 0.3241, 0.159], ["Ga", 0.8116, 0.5106, 0.1364], ["Ga", 0.2769, 0.0245, 0.2056], ["O", 0.1976, 0.4697, 0.2156], ["Ga", 0.5258, 0.8058, 0.6408], ["O", 0.1992, 0.1304, 0.5358], ["O", 0.7778, 0.3862, 0.0441], ["Al", 0.4021, 0.4086, 0.4062], ["O", 0.7476, 0.4974, 0.2659], ["Al", 0.0857, 0.8855, 0.5985], ["Ga", 0.6964, 0.1736, 0.7848], ["Ga", 0.8931, 0.8689, 0.354], ["Ga", 0.9832, 0.663, 0.0001], ["N", 0.4447, 0.7726, 0.5028], ["Ga", 0.0245, 0.6865, 0.4074], ["Al", 0.711, 0.2176, 0.5715], ["O", 0.1261, 0.3653, 0.8427], ["Ga", 0.298, 0.0179, 0.5848], ["Al", 0.3967, 0.5857, 0.7194], ["Al", 0.146, 0.2408, 0.1476], ["O", 0.2748, 0.8557, 0.914], ["Ga", 0.5206, 0.0114, 0.8388], ["O", 0.5871, 0.1906, 0.6803], ["O", 0.4722, 0.3286, 0.5079], ["O", 0.0735, 0.3006, 0.434], ["Al", 0.3254, 0.4096, 0.1671], ["O", 0.8549, 0.7162, 0.4078], ["O", 0.6717, 0.766, 0.6071], ["N", 0.9107, 0.4658, 0.8063], ["O", 0.3111, 0.9855, 0.7338], ["Ga", 0.4152, 0.6877, 0.1466], ["N", 0.7011, 0.3183, 0.8476], ["Al", 0.7197, 0.6282, 0.6205], ["Ga", 0.6419, 0.8275, 0.259], ["Ga", 0.6118, 0.3623, 0.9792], ["Ga", 0.1002, 0.1513, 0.6577], ["Al", 0.8718, 0.0153, 0.6219], ["Al", 0.0589, 0.0071, 0.0521], ["Al", 0.2089, 0.8103, 0.0394], ["O", 0.6931, 0.5723, 0.7492], ["O", 0.2772, 0.3885, 0.661], ["Ga", 0.8933, 0.2622, 0.0903], ["Al", 0.4171, 0.5412, 0.957], ["O", 0.4952, 0.4727, 0.6724], ["O", 0.2825, 0.287, 0.0843], ["O", 0.9394, 0.9827, 0.1198], ["N", 0.1642, 0.1303, 0.7966], ["O", 0.1198, 0.71, 0.9998], ["Ga", 0.6015, 0.6451, 0.8612], ["O", 0.5083, 0.8912, 0.9274], ["O", 0.6356, 0.701, 0.3452], ["O", 0.3034, 0.9181, 0.3183], ["Ga", 0.2077, 0.4962, 0.5803], ["Ga", 0.1619, 0.1822, 0.3987], ["Al", 0.6993, 0.9873, 0.416], ["Ga", 0.9511, 0.2933, 0.5111], ["O", 0.1739, 0.9413, 0.1116], ["O", 0.4197, 0.691, 0.9866], ["O", 0.8592, 0.6548, 0.6363], ["O", 0.6735, 0.3643, 0.611], ["Ga", 0.9712, 0.851, 0.8222], ["O", 0.2637, 0.4553, 0.4426], ["O", 0.4057, 0.1004, 0.8997], ["Al", 0.1818, 0.5331, 0.3495], ["O", 0.874, 0.8991, 0.7104], ["Ga", 0.1856, 0.953, 0.8234], ["O", 0.4014, 0.3646, 0.2738], ["O", 0.7974, 0.1372, 0.6708], ["Ga", 0.4305, 0.8986, 0.4031], ["O", 0.6802, 0.9697, 0.0722], ["O", 0.0188, 0.0271, 0.605], ["O", 0.5373, 0.9634, 0.6893], ["Ga", 0.4064, 0.1809, 0.0473], ["O", 0.0058, 0.7841, 0.5358], ["Ga", 0.841, 0.3687, 0.8916], ["O", 0.3987, 0.0565, 0.1283], ["N", 0.7693, 0.9273, 0.2762], ["Al", 0.8038, 0.0033, 0.1489], ["O", 0.8213, 0.2435, 0.4784], ["N", 0.943, 0.5746, 0.1123], ["Ga", 0.2908, 0.7353, 0.5167], ["O", 0.7855, 0.1524, 0.1129], ["O", 0.3643, 0.2924, 0.8164], ["N", 0.9144, 0.7239, 0.8812], ["O", 0.0761, 0.5065, 0.6448], ["O", 0.1038, 0.8532, 0.735], ["N", 0.2012, 0.6843, 0.4011], ["O", 0.222, 0.8837, 0.5448], ["O", 0.2953, 0.6222, 0.6236], ["O", 0.3882, 0.1565, 0.6527], ["Al", 0.2633, 0.3962, 0.8073], ["Al", 0.0308, 0.4091, 0.7361], ["O", 0.5729, 0.9282, 0.3607], ["Ga", 0.8492, 0.7994, 0.5745], ["Al", 0.5764, 0.4444, 0.5348], ["O", 0.6899, 0.5455, 0.5041], ["Al", 0.5208, 0.0832, 0.5959], ["O", 0.9294, 0.2444, 0.9324], ["O", 0.6762, 0.735, 0.9514], ["O", 0.6559, 0.0702, 0.8832], ["Ga", 0.8821, 0.6133, 0.78], ["O", 0.0382, 0.82, 0.3144], ["O", 0.3906, 0.5156, 0.0932], ["Ga", 0.6296, 0.4254, 0.7588], ["N", 0.8243, 0.9393, 0.4935], ["Ga", 0.2044, 0.7947, 0.2926], ["O", 0.4921, 0.5226, 0.4426]]}, "run_times": ["r²SCAN and HSE06 on the channel's crystal in our DFT code (8 atoms): 26 s on 16 vCPUs (Intel Xeon).", "melt, quench and vibrations of the glass with PET-MAD, 6 runs (130 atoms): 3,123 to 5,122 s each on 4 vCPUs (AMD EPYC).", "r²SCAN relaxation of the glass in our DFT code, 6 runs (130 atoms): 196 to 687 s each on 16 vCPUs (AMD EPYC).", "levels of the glass in our DFT code, once with HSE06 and twice with dielectric-dependent PBE0, 6 runs (130 atoms): 336 to 909 s each on 16 vCPUs (AMD EPYC, Intel Xeon).", "melt and quench of the insulator on the channel with PET-MAD, 10 runs (244 atoms): 573 to 1,745 s each on 16 vCPUs (AMD EPYC, Intel Xeon).", "r²SCAN relaxation of the stack in our DFT code, 10 runs (244 atoms): 119 to 172 s each on 16 vCPUs (AMD EPYC, Intel Xeon)."]}